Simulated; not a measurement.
{"formula": "Cu3Au", "space_group": "Pm-3m", "property": "relaxed structure and ground state", "method": {"name": "B3LYP", "program": "dft", "in_general": "The crystal is relaxed with density functional theory in a plane-wave PAW code, using B3LYP, a hybrid functional that was fitted to molecules, with a fifth of exact exchange, with spin. DFT starts from a learned potential's guess (PET-MAD or PET-OMat) where that lies near the starting structure, and from the starting structure too where the guess goes far. A few collinear magnetic orders are tried wherever a moment survives, and the relaxation keeps the starting symmetry unless such an order lowers it. All this is at 0 K, for perfectly ordered crystals, without zero-point energy, spin–orbit coupling, a Hubbard U or long-range dispersion forces. Here r²SCAN relaxes each crystal first and searches its magnetic orders. B3LYP then relaxes it again on a coarser k-mesh, and its energy is corrected to the usual mesh by the change that r²SCAN shows between the two. In HSE06, where we tested it, that leaves an error of about 2 meV per atom in an insulator, and up to 20 in a metal. Where both functionals give a crystal no moments and a gap of over 0.15 eV, and r²SCAN shows that the coarser mesh displaces its structure, that is corrected in the same way."}, "notes": ["B3LYP began from r²SCAN's result, and ran on a coarser k-mesh. Its energy is corrected to the usual mesh by the change that r²SCAN shows between the two, which in a metal leaves it uncertain by 5 to 20 meV per atom."], "structure": {"cell": {"a": 3.843}, "sites": [["Cu", "3c", 0, 0.5, 0.5], ["Au", "1a", 0, 0, 0]], "relaxed_in": "B3LYP", "starting_structure": "a measured one from the Crystallography Open Database", "before_relaxation": {"space_group": "Pm-3m", "cell": {"a": 3.74}, "sites": [["Cu", "3c", 0, 0.5, 0.5], ["Au", "1a", 0, 0, 0]]}}, "values": {"volume_Å3_per_atom": 14.19, "density_g_per_cm3": 11.34, "formation_energy_eV_per_atom": -0.062, "band_gap_eV": 0.0, "magnetic_order": "none"}, "measured": ["Measured at an unlisted temperature: a = 3.740 Å (Crystal Structures, page 89, 1973; COD 9013496). The relaxed volume is 8.5% larger."], "notes_on_the_results": {"notes": ["Relaxed Cu₃Au: space group Pm-3m, 4 atoms in the primitive cell, 14.19 Å³ per atom, 11.34 g/cm³", "Neighbours: Cu has 8 Cu at 2.72 Å and 4 Au at 2.72 Å [cuboctahedron]. Au has 12 Cu at 2.72 Å [cuboctahedron]. The shortest Au–Au distance is 3.84 Å.", "Formation energy: −0.062 eV per atom, from fcc Cu (space group Fm-3m) and fcc Au (space group Fm-3m).", "Magnetism: no moments. No lower state with moments came from a search in r²SCAN.", "r²SCAN had relaxed the crystal to 13.02 Å³ per atom.", "Band gap (B3LYP): none, so it is a metal."]}, "run_times": {"this_calculation": ["r²SCAN single point, 6 runs (4 atoms): from 4 s (686 k-points, light settings) to 7 s (3,456 k-points) on 4 vCPUs (AMD EPYC), summing to 31 s.", "r²SCAN relaxation, 2 runs (4 atoms): 6 s (686 k-points, 5 steps) and 12 s (4,394 k-points, 4 steps) on 4 vCPUs (AMD EPYC).", "B3LYP relaxation (4 atoms, 500 k-points, 5 steps): 72 s on 16 vCPUs (AMD EPYC).", "Together these used 22 vCPU-minutes."]}}